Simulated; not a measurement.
{"formula": "Pd7Te", "space_group": "Fm-3m", "property": "Bader charges", "method": {"name": "r²SCAN, with Bader's analysis of the density", "program": "our DFT code", "known_error": "In our tests on over 100 crystals, our DFT code's and VASP's mean charges of an element differed by 0.01 e in the median, and by about 0.3 e at most, in perchlorates, where our DFT code's match a calculation with all the electrons."}, "notes": ["A Bader charge is not an oxidation state: in a salt it's usually smaller, and in an alloy it also counts how the atoms share the space.", "Our own script averages the atoms' charges, and gives any maximum of the density on a bond between two like atoms of a non-metal or metalloid to those atoms.", "Electrons between the atoms, as in an electride, count as an atom's unless the density has a maximum there.", "The values leave out spin–orbit coupling."], "values": {"mean_charges_e": {"Pd": -0.07, "Te": 0.46}, "mean_basin_volumes_Å3": {"Pd": 15.4, "Te": 17.9}}, "structure": {"cell": {"a": 7.945}, "sites": [["Pd", "4a", 0, 0, 0], ["Pd", "24d", 0, 0.25, 0.25], ["Te", "4b", 0.5, 0.5, 0.5]], "relaxed_in": "r²SCAN", "starting_structure": "a calculated one from the Alexandria database"}, "ground_state": {"method": "r²SCAN", "program": "our DFT code", "energy_above_hull_meV_per_atom": 40, "magnetic_order": "none"}, "run_times": {"this_property": ["Our DFT code, r²SCAN single point with Bader charges (8 atoms, 9×9×9 k-mesh): 10 s on 4 vCPUs (AMD EPYC)."]}}